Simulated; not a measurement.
{"formula": "BaPbF6", "space_group": "R-3", "property": "point defect", "of": {"defect": "Pb on Ba's site"}, "method": {"name": "HSE06 supercell at one k-point, with the atoms held where r²SCAN left them after a search in PBEsol, and corrected for its size", "program": "VASP 6.6.1, with our DFT code for the band gap and the permittivities, and pydefect 0.10.1 for the correction"}, "notes": ["Charges from +2 to 0 were calculated, in a supercell of 64 atoms whose images lie 10.0 Å apart. There, at one mean-value k-point, away from Γ, VASP relaxed 13 defect structures with PBEsol, and then, with r²SCAN, the best at each charge that the defect held. A relaxation stops, often at its first step in the second functional, once it is predicted to gain under 4 meV more in the first or 8 meV in the second, and that gain is counted. One that runs out of steps may have up to 50 meV left. The size correction (after Kumagai and Oba) uses a static permittivity of 9.2 to 9.9 by axis.", "Only the nearest neighbours are listed, so longer bonds may be left out.", "The remaining notes are on the crystal's structure and ground state.", "The gap of a halide in r²SCAN is typically 25 to 35% too narrow, by our tests."], "caution": "Some of these results are doubtful; see the notes after them.", "values": {"host_band_gap_eV": 5.36, "stable_charges": [2, 0], "further_charges_may_be_stable": true, "transition_levels": [{"charges": "+2/0", "above_valence_band_eV": 1.59, "below_conduction_band_eV": 3.77}]}, "structure": {"cell": {"a": 7.449, "c": 7.517}, "sites": [["Ba", "3a", 0, 0, 0], ["Pb", "3b", 0, 0, 0.5], ["F", "18f", 0.059, 0.2379, 0.6768]], "relaxed_in": "r²SCAN", "starting_structure": "a calculated one from the Materials Cloud three-dimensional crystals database, as copied in the data set Massive Atomic Diversity"}, "ground_state": {"method": "r²SCAN", "program": "our DFT code", "energy_above_hull_meV_per_atom": 0, "magnetic_order": "none"}, "notes_on_the_results": {"notes": ["VASP then ran HSE06 on three of the defect's structures and on the perfect cell, with the atoms held. Those are the states that were stable in r²SCAN or might become so, and the hybrid hasn't tested any other charge. The valence-band top is the perfect cell's highest level, moved by r²SCAN's step from its k-point to the true top, and the gap of 5.4 eV is HSE06's by our DFT code. These values leave out spin–orbit coupling, which widens the ground state's gap by 0.02 eV.", "As the Fermi level rises through the gap, the defect's charge goes from +2 to 0. (+2/0) lies 1.59 eV above the valence-band top and 3.77 eV below the conduction-band bottom. It takes more than one electron at once (negative U), and there the charge +1 lies 0.44 eV higher. No negative state was found to be stable in the gap.", "Counting from the valence-band top, the study from r²SCAN's energies, in the same gap, has (+2/0) at 1.58 eV.", "At a charge of +2, it has 8 F at 2.13 to 2.35 Å, where Ba had 12 F at 2.80 to 2.91 Å (of which 4 F are now 3.54 to 3.84 Å away), and lies 0.8 Å off the site, and 4 F atoms have moved 0.8 to 1.0 Å towards the defect's site. At a charge of 0, it has 11 F at 2.47 to 3.11 Å, where Ba had 12 F at 2.80 to 2.91 Å (of which 1 F is now 3.11 Å away), and lies 0.3 Å off the site.", "No run was made at a negative charge, since the search stops where PBEsol shows no level of the defect's own for more electrons, so such a state isn't ruled out.", "In the study in r²SCAN, the last hole at a charge of +2 is bound hardly more deeply, if at all, than one that traps itself in the perfect crystal, which gains 1.52 eV with its self-interaction avoided. So it may belong or pass to the host, and that charge may not be stable. In such a compound of Pb, HSE06's gap may be too wide as well as too narrow, and the levels' depths err with it."], "on_the_method": {"known_error": "This sort of defect wasn't checked systematically, but donors' levels deeper than 0.1 eV were 0.3 eV from measured ones on average, and anion vacancies' 0.5 eV."}}, "run_times": {"this_property": ["Our DFT code, r²SCAN single point (8 atoms, 81 k-points): 6 s on 4 vCPUs (AMD EPYC).", "Our DFT code, HSE06 single point with band energies (8 atoms, 54 k-points, bands at 2 k-points): 19 s on 16 vCPUs (AMD EPYC).", "Our DFT code, r²SCAN single point with band energies (8 atoms, 160 k-points, bands at 4 k-points): 8 s on 4 vCPUs (AMD EPYC).", "Our DFT code, r²SCAN DFPT Γ-point phonons, permittivity and Born charges with their ground state (8 atoms, 81 k-points, further k-points of its own for the field's response): 16 s on 16 vCPUs (AMD EPYC).", "pydefect, finite-size charge corrections, 11 runs: 2 to 3 s each on 4 vCPUs, summing to 23 s.", "Its runs, timed or not, include those on the perfect crystal, and the semilocal search for the defect's structures."]}}